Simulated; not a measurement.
{"formula": "MoB", "space_group": "I4_1/amd", "property": "thermal expansion", "method": {"name": "the quasi-harmonic approximation to first order (Grüneisen's relation), by finite displacements in r²SCAN", "program": "The DFT code for the forces and stresses, with our own scripts for the phonons and their sums", "known_error": "In our test of r²SCAN on 24 metals, mostly elements, the mean coefficient near 300 K was typically 10% from the measured one, and nine in ten were within 27%, while along an axis r²SCAN and PBEsol differed by up to 7 × 10⁻⁶/K in seven metals, and by 17 in a layered one."}, "notes": ["The phonons are frozen waves at 3 special wavevectors, in supercells of up to 16 atoms, with the crystal pulled and pushed by up to 0.8%.", "The modes and the stiffness are kept as at 0 K, so above 300 K a real crystal's coefficient usually rises further than these do.", "The full quasi-harmonic approximation, which lets the crystal soften as it swells and here, as a simplification, takes each frequency as a straight line in the strain, is no surer than the first order.", "In our test, a finer set of wavevectors typically moved the Grüneisen parameter of a group of modes by under 0.1, but by up to 0.4, and its mean frequency by up to 6%.", "The listed modes are at the volume of 0 K, and their Grüneisen parameters are for pressure from all sides. A single mode's is less sure than a group's, above all at a low frequency.", "In a metal the axes are much less sure than their mean.", "Left out are defects, melting and other changes of phase, and any anharmonicity beyond the modes' shift with strain.", "A mean coefficient is over the directions, and at one temperature unless a range is named. The bulk moduli are Reuss's bound. Those at 0 and 300 K are the static lattice's at those temperatures' volumes, so they have only the softening that comes from swelling. The modes are grouped by frequency, and their Grüneisen parameters are weighted by heat capacity. Those, the thermal pressures and any compliances are at the volume of 0 K with zero-point motion, and the mean coefficient is the thermal pressure over three times the modulus there.", "Wavevectors q are in the reciprocal axes of the conventional cell."], "structure": {"origin_choice": 2, "cell": {"a": 3.115, "c": 16.963}, "sites": [["Mo", "8e", 0, 0.25, 0.0718], ["B", "8e", 0, 0.25, 0.2196]], "relaxed_in": "r²SCAN", "starting_structure": "a measured one from the Crystallography Open Database"}, "values": {"mean_linear_expansion_at_300_K_1e-6_per_K": 5.5, "expansion_by_axis_at_300_K_1e-6_per_K": {"a": 6.0, "b": 6.0, "c": 4.5}, "thermal_pressure_by_axis_at_300_K_MPa_per_K": {"a": 5.5, "b": 5.5, "c": 4.8}, "compliances_at_0_K_per_TPa": {"S11 + S12": 1.58, "S13": -0.53, "S33": 2.13}, "mean_linear_expansion_by_temperature_1e-6_per_K": {"100 K": 2.1, "200 K": 4.3, "300 K": 5.5, "400 K": 6.2, "500 K": 6.6, "700 K": 7.0, "1000 K": 7.2, "1300 K": 7.4}, "mean_linear_expansion_from_300_to_1000_K_1e-6_per_K": 6.7, "fully_quasi_harmonic_expansion_at_300_K_1e-6_per_K": 5.7, "electrons_part_of_expansion_1e-6_per_K": 0.1, "mean_gruneisen_parameter_at_300_K": 1.75, "mean_frequency_by_half_of_the_modes_cm-1": {"lower": 203, "upper": 571}, "gruneisen_parameter_by_half_of_the_modes": {"lower": 1.8, "upper": 1.6}, "part_of_mean_expansion_by_half_of_the_modes_1e-6_per_K": {"lower": 3.6, "upper": 1.9}, "thermal_pressure_at_300_K_MPa_per_K": 5.3, "zero_point_swelling_percent_of_volume": 0.58, "volume_at_300_K_Å3_per_atom": 10.38, "density_at_300_K_g_per_cm3": 8.54, "static_bulk_modulus_GPa": 324, "bulk_modulus_at_0_K_GPa": 317, "bulk_modulus_at_300_K_GPa": 314, "heat_capacity_at_constant_pressure_at_300_K_J_per_K_mol_atoms": 18.8, "specific_heat_at_300_K_J_per_g_K": 0.353, "electrons_part_of_heat_capacity_J_per_K_mol_atoms": 0.2, "calculated_wavevectors": [{"at": "q = (0, 0, 1)", "percent_of_zone": 25.0, "modes_as_cm-1_and_gruneisen_parameter": [[93, 1.4], [93, 1.4], [97, 1.5], [97, 1.5], [146, 2.1], [146, 2.1], [212, 1.81], [212, 1.81], [221, 1.93], [221, 1.93], [265, 1.91], [265, 1.91], [477, 1.7], [477, 1.7], [505, 1.65], [505, 1.65], [556, 1.49], [556, 1.49], [580, 1.65], [580, 1.65], [584, 1.68], [584, 1.68], [662, 1.77], [662, 1.77]]}, {"at": "q = (1/2, 0, 1/2)", "percent_of_zone": 50.0, "modes_as_cm-1_and_gruneisen_parameter": [[165, 2.2], [170, 2.11], [183, 2.01], [185, 1.73], [201, 1.95], [205, 1.9], [206, 1.92], [216, 1.75], [228, 1.76], [230, 1.85], [246, 2.26], [266, 1.62], [463, 1.95], [464, 1.66], [485, 1.68], [485, 1.69], [541, 1.75], [568, 1.52], [569, 1.53], [640, 1.23], [643, 1.41], [663, 1.76], [677, 1.54], [679, 1.54]]}, {"at": "q = (1/2, 1/2, 0)", "percent_of_zone": 25.0, "modes_as_cm-1_and_gruneisen_parameter": [[176, 1.6], [176, 1.6], [204, 2.38], [204, 2.38], [217, 1.43], [217, 1.43], [239, 1.68], [239, 1.68], [246, 1.91], [246, 1.91], [246, 1.56], [246, 1.56], [480, 1.62], [480, 1.62], [481, 1.59], [481, 1.59], [603, 1.44], [603, 1.44], [605, 1.44], [605, 1.44], [650, 1.67], [650, 1.67], [652, 1.65], [652, 1.65]]}]}, "measured": ["The measured bulk modulus is 311 GPa, by high-pressure x-ray diffraction (Anand Kumar et al., Materials Research Express, 2019).", "Measured: density 8.65 g/cm³ (α).", "Measured: heat capacity 39.4 J/(mol K) (polycrystal, 298.16 K, drop calorimetry).", "Measured: heat capacity 39.4 J/(mol K), or 19.7 J/(K·mol of atoms) (polycrystal, 298.16 K, drop calorimetry).", "Measured: volume 10.23 Å³/atom (diffraction)."], "ground_state": {"method": "r²SCAN", "program": "dft", "energy_above_hull_meV_per_atom": 0, "magnetic_order": "none"}, "notes_on_the_results": {"notes": ["The wavevectors were chosen by the learned potentials PET-OMAD and PET-MAD, which give 6.6 and 6.4 × 10⁻⁶/K for the mean coefficient, on structures that the potentials relaxed and DFT didn't. To judge by them, this set may miss the mean coefficient by 0.3 × 10⁻⁶/K, and an axis by 0.7.", "No mode at these wavevectors has a negative Grüneisen parameter.", "In DFT the crystal has no imaginary mode at the wavevectors that were calculated for these numbers, near the volume that zero-point motion gives it. The electrons are smeared by 0.25 eV, which can hide an instability that comes from states near the Fermi level. The crystal is stable throughout the zone in the learned potentials PET-OMAD, PET-MAD and PET-OMat, on structures that the potentials relaxed and DFT didn't.", "A separate calculation of its harmonic spectrum, by frozen waves, found no imaginary mode at its own wavevectors."]}, "run_times": {"this_property": ["The learned potential PET-OMAD, relaxation, and quasi-harmonic phonons in supercells (8-atom unit cell): 2.1 min on 4 vCPUs (AMD EPYC).", "The learned potential PET-MAD, relaxation, and quasi-harmonic phonons in supercells (8-atom unit cell): 3.1 min on 4 vCPUs (AMD EPYC).", "The learned potential PET-OMat, relaxation, and quasi-harmonic phonons in supercells (8-atom unit cell): 2.2 min on 4 vCPUs (AMD EPYC).", "r²SCAN single point, 14 runs (8 atoms, 1,024 k-points): 11 to 28 s each on 4 vCPUs (AMD EPYC), summing to 4.1 min.", "r²SCAN single point, 56 runs (16 atoms): from 11 s (162 k-points) to 38 s (192 k-points) on 16 vCPUs (AMD EPYC), summing to 14 min.", "Together these used 4.6 vCPU-hours."]}}